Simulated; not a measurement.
{"subject": "A step of wet etching: the Sc–O bond of Sc(OH)₂(H₂O)–OSc(OH)₂(H₂O), attacked in water by water, with 3 further water molecules", "context": "The cluster is a free molecule that stands for one site of Sc₂O₃, with no lattice to hold it. A metal starts with at most four neighbours here, fewer than it has in many solids, and so may react far more easily than its film. Its levels include its uptake of water, which is taken to be fast, so they aren't like for like with a nonmetal's. It can take up only the case's own few waters, which it shares with any second metal, so it may still have too few. The etchant is met in rinses and every aqueous bath. Clusters and etchants are crossed systematically, so this needn't be a workable etch, and one step's rate isn't a film's etch rate.", "cluster_smiles": "[OH][Sc]([OH])(<-[OH2])[O:2][Sc:1]([OH])([OH])<-[OH2]", "etchant_smiles": "[OH2:3]", "numbered_atoms": "1 is the centre, 2 leaves it, and 3 or an atom like it attacks. Protons on N, O, S and halogens are free to move, so the names are of the starting forms.", "total_charge": 0, "method": {"search": "A learned potential (OrbMol-v2), with a correction for the solvent that we fitted to DFT, searched at random for the complexes, intermediates and saddles, with protons passing directly or by way of the other molecules. It kept only paths on which the named etchant breaks the named bond, though a water may bind the centre too, and which leave the cluster's other bonds whole. So an attack by another of the molecules, on another bond or on a capping group may be faster. It also left out structures with a further bridge to a metal, which can be much lower. Most of that search ran on a quicker network that we taught to copy the potential, which then refined the lowest. A second search tried more of the waters on each metal, and other ways of sharing them and their protons, at the minima and saddles of the likelier paths, and a third did so again at those that then seemed to decide the barrier. DFT converged those that seemed clearly lower, and ωB97M-V chose among them. B3LYP-D4 binds each of a metal's ligands about 10 kJ/mol more weakly than ωB97M-V. That, and its liking for H₃O⁺, were then allowed for in choosing those forms, the paths and the side wells. All structures are closed shells, so no path by way of radicals, or of the solid's own electrons and holes, was searched.", "structures_and_vibrations": "B3LYP-D4 in PySCF, in a C-PCM continuum of water with SMD's radii (but at least 2 Å for metals), then converged the lowest candidates, followed each saddle downhill to both its ends by relaxations in short steps, and gave the vibrations, by differences of its forces. Its basis is def2-SVP on H to F, and def2-TZVP on heavier atoms without the main groups' f functions, with diffuse functions on N, chalcogens and halogens. Every structure, vibration and energy here is from DFT or beyond. ", "energies": "Final energies are single points by PySCF, in the def2-TZVPD basis with density fitting, in SMD's continuum of water at 25 °C, with SMD18's radii for Br and I and at least 2 Å for each metal. Elements past Kr have def2's scalar-relativistic core potentials, and there is no other relativity, no spin–orbit coupling and no counterpoise correction. The second continuum is C-PCM, with 1.2 times the van der Waals radii (1.32 Å for H, and at least 2.4 Å for metals) and no surface tensions. The values in a vacuum are on the same structures. There most ions with two or more negative charges don't bind their last electrons, which only the basis holds in. CCSD(T) is a composite estimate of its basis limit in a vacuum, with ωB97M-V's solvation energy added: Hartree–Fock in quadruple zeta, MP2's correlation extrapolated from triple and quadruple zeta (both by PySCF), and Psi4's DLPNO-CCSD(T) less its local MP2 in triple zeta, with its normal cut-offs, but for a tight one on pairs and looser ones on triples. The bases are jun-cc-pV(n+d)Z for H, B to F and Al to Cl, cc-pwCVnZ for the d block, and aug-cc-pwCVnZ less its highest diffuse shell for the heavier p block, with core potentials from Cu on. The d block's outer cores and the heavier p block's d shells are correlated, and other cores are frozen. On 14 small reactions of ours, the local approximation was 0.014 eV (0.6% of their mean size) from canonical CCSD(T) on average, and at most 0.04 eV (3%), and bound every complex a little too weakly.", "charges_and_bond_orders": "Charges, Wiberg's bond orders (both in intrinsic atomic orbitals) and frontier levels are ωB97M-V's in SMD. Atoms are numbered by their lines in that point's own structure, and angles are in degrees.", "free_energies": "A free energy adds to each method's energy the zero-point and thermal terms of a rigid rotor and harmonic oscillator, with Grimme's free-rotor entropy for soft modes, at 1 mol/L. Each state is the lowest arrangement that was found for it, with no symmetry number or entropy of conformers, so values are for one bond. Changes of conformer and of hydrogen bonds, the moves of protons away from an intermediate's centre or within the reactants' and products' complexes, and a metal's uptake of water are all taken to be fast.", "barriers_and_rates": "The barrier is the largest rise in free energy along the path, from the separate reactants, their complex, or any intermediate that is reached before that rise's top. B3LYP-D4, with estimated thermal terms, judges which minima off the path are so reached. But where such a minimum seemed deep enough to raise the barrier, and its way in lay within about 30 kJ/mol of that top, ωB97M-V at 25 °C settles it for all methods. Every method's barrier is along the path that is lowest by ωB97M-V, which needn't be its own lowest. Rates are Eyring's, with no tunnelling or recrossing. The continuum is that of pure water at 25 °C at every temperature, which is a rough stand-in for a hot or concentrated bath, and its own entropy is counted in the energy. Bringing molecules together costs a gas's entropy here, so a barrier from the separate reactants probably grows too fast with temperature, by roughly 15 kJ/mol in 100 K, and these rates give no reliable activation energy."}, "known_errors": "These calculations missed their check against measurements, in every method. On 31 measured rates of molecules in water, ωB97M-V's barriers are 13 kJ/mol (17%) off on average, which is over a hundredfold in rate. It orders 49 of 53 clearly different pairs of molecules' rates rightly, but its differences are about as far off as the measured ones are large. Against 19 etch rates of Si, Ge and their compounds, each taken as one site's barrier, it's 27 kJ/mol (30%) off, and orders only 16 of 21 clear pairs rightly, so it doesn't predict selectivities. Its 22 activation energies are 30 kJ/mol (51%) too low on average. No molecule tested an oxidation, fluoride's attack on Si, or any bond of Si or Ge but Si–O, and nothing tested HfO₂, ZrO₂, a low-k film or any III–V compound but AlN. For metals, ωB97M-V's barriers are 15 kJ/mol (29%) too low on average for eight exchanges on dissolved Al and Ga. Against nine etch rates of metals' oxides they are 44 (54%) too low, and order only 8 of 14 clear pairs rightly. In our own tests, three new searches in place of the one, with an earlier and less thorough way of following them up, moved 102 barriers by 4 kJ/mol (6%) on average, 13 of them by over 10, and by at most 26. Converging and vibrating the structures again in a triple-zeta basis on every atom moved 21 smaller cases' barriers by 1.2 kJ/mol (1.4%) on average, and by at most 4. The forces leave out the grid's response. Adding it, on a finer grid, moved 34 structures' free energies by 0.3 kJ/mol on average (0.4% of a typical barrier), and by at most 3.", "separate_reactants": {"about": "The zero of every level is the cluster alone at 1 mol/L, and the etchant together with its waters at 13.8 mol/L, which is pure water's 55.3 shared among such clusters, each in the continuum. The cluster's form has OH(Sc) and OH(Sc)(Sc) in place of the named form's O(Sc)(Sc) and OH₂(Sc), since none was found that is clearly lower by ωB97M-V. Its metal has taken up no more water there, so the other levels include any that it then binds.", "cluster": {"centre": "Sc6", "centre's_charge": 1.46, "centre's_neighbours": [{"atoms": "Sc6–O5", "group": "OH(Sc), which leaves", "length_ang": 2.069, "bond_order": 0.47, "charge": -0.84, "hydrogen_bonds_accepted": 0}, {"atoms": "Sc6–O7", "group": "OH", "length_ang": 1.958, "bond_order": 0.78, "charge": -0.93, "hydrogen_bonds_accepted": 0, "angle_from_the_leaving_atom": 110}, {"atoms": "Sc6–O8", "group": "OH", "length_ang": 1.951, "bond_order": 0.78, "charge": -0.93, "hydrogen_bonds_accepted": 0, "angle_from_the_leaving_atom": 111}, {"atoms": "Sc6–O9", "group": "OH", "length_ang": 2.017, "bond_order": 0.59, "charge": -0.88, "hydrogen_bonds_accepted": 1, "angle_from_the_leaving_atom": 100}], "highest_filled_eV": -10.714, "lowest_empty_eV": 0.479, "imaginary_modes_counted_as_real_per_cm": ["23i"]}, "etchant_with_its_waters": {"molecules": "4 H₂O", "highest_filled_eV": -11.552}}, "mechanism": "hydrolysis, in which the metal's uptake of water isn't counted as a step of its own", "lowest_path_found": [{"point": "the reactants' complex", "molecules": "Sc₂H₁₆O₁₁", "free_energy_at_25_C_kJ_per_mol": {"ωB97M-V": -74.1, "PBE0-D3(BJ)": -45.1, "r²SCAN-D4": -67.5, "LC-ωPBE-D3(BJ)": -60.0, "ωB97M-V in C-PCM": -94.6}, "energy_without_thermal_terms_by_ωB97M-V_kJ_per_mol": -136.1, "centre": "Sc6", "centre's_charge": 1.34, "centre's_neighbours": [{"atoms": "Sc6–O5", "group": "OH(Sc), which leaves", "length_ang": 2.094, "bond_order": 0.48, "charge": -0.83, "hydrogen_bonds_accepted": 0}, {"atoms": "Sc6–O7", "group": "OH", "length_ang": 1.999, "bond_order": 0.71, "charge": -0.95, "hydrogen_bonds_accepted": 0, "angle_from_the_leaving_atom": 99}, {"atoms": "Sc6–O9", "group": "OH₂", "length_ang": 2.253, "bond_order": 0.28, "charge": -0.77, "hydrogen_bonds_accepted": 0, "angle_from_the_leaving_atom": 89}, {"atoms": "Sc6–O10", "group": "OH", "length_ang": 1.995, "bond_order": 0.73, "charge": -0.94, "hydrogen_bonds_accepted": 0, "angle_from_the_leaving_atom": 101}, {"atoms": "Sc6–O11", "group": "OH₂", "length_ang": 2.285, "bond_order": 0.27, "charge": -0.71, "hydrogen_bonds_accepted": 0, "angle_from_the_leaving_atom": 162}, {"atoms": "Sc6–O12", "group": "OH₂", "length_ang": 2.244, "bond_order": 0.3, "charge": -0.75, "hydrogen_bonds_accepted": 0, "angle_from_the_leaving_atom": 84}]}, {"point": "saddle 1", "what": "Between the two ends of its descents, Sc6–O5 breaks.", "unstable_mode_per_cm": "52i", "that_mode_mostly_changes": ["O5–Sc6"], "free_energy_at_25_C_kJ_per_mol": {"ωB97M-V": -35.6, "PBE0-D3(BJ)": -16.8, "r²SCAN-D4": -37.7, "LC-ωPBE-D3(BJ)": -26.2, "ωB97M-V in C-PCM": -56.0}, "energy_without_thermal_terms_by_ωB97M-V_kJ_per_mol": -100.9, "centre": "Sc6", "centre's_charge": 1.37, "centre's_neighbours": [{"atoms": "Sc6–O5", "group": "OH(Sc), which leaves", "length_ang": 3.119, "bond_order": 0.06, "charge": -0.85, "hydrogen_bonds_accepted": 1}, {"atoms": "Sc6–O7", "group": "OH", "length_ang": 1.971, "bond_order": 0.78, "charge": -0.93, "hydrogen_bonds_accepted": 0, "angle_from_the_leaving_atom": 163}, {"atoms": "Sc6–O8", "group": "OH", "length_ang": 2.037, "bond_order": 0.57, "charge": -0.9, "hydrogen_bonds_accepted": 1, "angle_from_the_leaving_atom": 85}, {"atoms": "Sc6–O9", "group": "OH₂", "length_ang": 2.219, "bond_order": 0.3, "charge": -0.77, "hydrogen_bonds_accepted": 0, "angle_from_the_leaving_atom": 53}, {"atoms": "Sc6–O11", "group": "OH₂", "length_ang": 2.231, "bond_order": 0.3, "charge": -0.76, "hydrogen_bonds_accepted": 0, "angle_from_the_leaving_atom": 81}, {"atoms": "Sc6–O12", "group": "OH", "length_ang": 1.991, "bond_order": 0.72, "charge": -0.95, "hydrogen_bonds_accepted": 0, "angle_from_the_leaving_atom": 82}]}, {"point": "the products' complex", "molecules": "ScH₉O₆ + ScH₇O₅", "free_energy_at_25_C_kJ_per_mol": {"ωB97M-V": -45.8, "PBE0-D3(BJ)": -27.9, "r²SCAN-D4": -45.5, "LC-ωPBE-D3(BJ)": -36.7, "ωB97M-V in C-PCM": -67.3}, "energy_without_thermal_terms_by_ωB97M-V_kJ_per_mol": -101.4, "centre": "Sc6", "centre's_charge": 1.32, "centre's_neighbours": [{"atoms": "Sc6–O5", "group": "OH₂(Sc), which leaves", "length_ang": 4.019, "bond_order": 0, "charge": -0.75, "hydrogen_bonds_accepted": 0}, {"atoms": "Sc6–O7", "group": "OH", "length_ang": 2.0, "bond_order": 0.72, "charge": -0.95, "hydrogen_bonds_accepted": 0}, {"atoms": "Sc6–O8", "group": "OH₂", "length_ang": 2.236, "bond_order": 0.3, "charge": -0.74, "hydrogen_bonds_accepted": 0}, {"atoms": "Sc6–O9", "group": "OH", "length_ang": 2.057, "bond_order": 0.55, "charge": -0.86, "hydrogen_bonds_accepted": 1}, {"atoms": "Sc6–O10", "group": "OH", "length_ang": 2.006, "bond_order": 0.7, "charge": -0.95, "hydrogen_bonds_accepted": 0}, {"atoms": "Sc6–O11", "group": "OH₂", "length_ang": 2.318, "bond_order": 0.24, "charge": -0.72, "hydrogen_bonds_accepted": 0}, {"atoms": "Sc6–O12", "group": "OH₂", "length_ang": 2.245, "bond_order": 0.3, "charge": -0.75, "hydrogen_bonds_accepted": 0}]}], "barrier": {"at_25_C_kJ_per_mol": {"ωB97M-V": 38.5, "PBE0-D3(BJ)": 28.2, "r²SCAN-D4": 29.8, "LC-ωPBE-D3(BJ)": 33.8, "ωB97M-V in C-PCM": 38.6}, "range_over_the_methods_kJ_per_mol": 10.4, "that_range_as_percent_of_ωB97M-V's_barrier": 27, "by_ωB97M-V_it_runs": "from the reactants' complex to saddle 1", "its_parts_by_ωB97M-V_kJ_per_mol": {"energy_in_a_vacuum": 39.5, "the_continuum": -4.3, "zero_point_energy": -0.6, "thermal_enthalpy": -4.4, "minus_T_times_entropy": 8.4}, "the_same_rise_by_the_structures'_B3LYP-D4_kJ_per_mol": 30.8}, "rates": [{"celsius": 25, "barrier_by_ωB97M-V_kJ_per_mol": 38.5, "log10_of_the_rate_per_second_in_pure_water": {"ωB97M-V": 6.0, "PBE0-D3(BJ)": 7.8, "r²SCAN-D4": 7.6, "LC-ωPBE-D3(BJ)": 6.9, "ωB97M-V in C-PCM": 6.0}}, {"celsius": 80, "barrier_by_ωB97M-V_kJ_per_mol": 40.0, "log10_of_the_rate_per_second_in_pure_water": {"ωB97M-V": 7.0, "PBE0-D3(BJ)": 8.5, "r²SCAN-D4": 8.2, "LC-ωPBE-D3(BJ)": 7.6, "ωB97M-V in C-PCM": 6.9}}, {"celsius": 160, "barrier_by_ωB97M-V_kJ_per_mol": 42.3, "log10_of_the_rate_per_second_in_pure_water": {"ωB97M-V": 7.8, "PBE0-D3(BJ)": 9.1, "r²SCAN-D4": 8.9, "LC-ωPBE-D3(BJ)": 8.4, "ωB97M-V in C-PCM": 7.8}}], "net_reaction": {"about": "That bond's reaction with the neutral reagent, between separate molecules in the continuum with no explicit water, each at 1 mol/L but for water, which is pure. The form of [OH][Sc]([OH])(<-[OH2])[O][Sc]([OH])([OH])<-[OH2] that is used has OH(Sc) and OH(Sc)(Sc) in place of the named form's O(Sc)(Sc) and OH₂(Sc), since none was found that is clearly lower by ωB97M-V. Against eight measured equilibria, ωB97M-V's net reactions are 28 kJ/mol (109%) too favourable for the four in which HF replaces a borate's OH, and 6 (47%) off on average for the rest.", "smiles": "O + [OH][Sc]([OH])(<-[OH2])[O][Sc]([OH])([OH])<-[OH2] >> [OH][Sc]([OH])([OH])<-[OH2] + [OH][Sc]([OH])([OH])<-[OH2]", "free_energy_at_25_C_kJ_per_mol": {"ωB97M-V": 34.9, "PBE0-D3(BJ)": 41.7, "r²SCAN-D4": 39.0, "LC-ωPBE-D3(BJ)": 39.7, "CCSD(T)": 38.1, "ωB97M-V in C-PCM": 41.1}, "energy_without_thermal_terms_by_ωB97M-V_kJ_per_mol": 63.3}, "starts_in_the_search": 11750, "series": ["M(OH)₂(H₂O)–OM(OH)₂(H₂O), in which what changes is the element M", "Sc(OH)₂(H₂O)–OSc(OH)₂(H₂O) with each etchant"], "structures_ang": {"the separate cluster": ["O -1.717 0.065 -2.332", "Sc -1.413 0.875 -0.599", "O -2.883 1.906 0.095", "O 0.380 2.009 -0.676", "O -0.789 -0.572 0.709", "Sc 1.168 -1.219 0.883", "O 1.619 -1.503 2.767", "O 1.475 -2.840 -0.157", "O 2.131 0.388 0.133", "H -2.370 0.312 -3.000", "H -3.720 2.187 -0.300", "H 0.440 2.872 -0.238", "H 1.185 1.424 -0.358", "H 1.774 -2.362 3.184", "H 1.221 -3.002 -1.076", "H -1.407 -0.846 1.405", "H 2.907 0.306 -0.440"], "the reactants' complex": ["O 2.816 -0.144 -2.018", "Sc 1.154 0.673 -1.251", "O -0.182 2.040 -0.454", "O -0.266 -0.129 -2.487", "O 0.814 -0.778 0.236", "Sc -0.938 -1.335 1.239", "O -0.291 -1.109 3.117", "O 1.629 2.415 -2.670", "O -1.561 0.829 1.307", "O -0.809 -3.322 1.123", "O -3.134 -1.551 1.832", "O -1.858 -1.239 -0.806", "O 2.621 1.735 0.196", "H 3.653 0.293 -2.225", "H 2.256 2.049 1.038", "H 0.014 -0.771 -3.155", "H -1.440 1.258 2.167", "H -0.075 -1.875 3.666", "H 2.108 2.202 -3.486", "H 1.619 -1.139 0.634", "H -3.541 -0.801 2.294", "H 0.890 2.984 -2.939", "H 0.058 2.944 -0.213", "H -3.367 -2.337 2.351", "H -0.571 -3.872 1.881", "H -1.273 -0.807 -1.528", "H -2.744 -0.859 -0.898", "H -1.016 1.385 0.625", "H 3.436 1.260 0.426"], "saddle 1": ["O -0.048 0.163 3.517", "Sc 0.484 0.386 1.618", "O -0.045 2.618 1.789", "O 1.161 -1.466 1.123", "O -1.317 0.082 0.720", "Sc -0.994 -0.843 -2.242", "O -0.915 -1.953 -3.868", "O 0.287 0.734 -2.397", "O -2.041 -1.923 -0.611", "O 2.508 1.078 2.448", "O 0.713 -1.962 -1.342", "O -2.638 0.255 -2.476", "O 1.500 1.155 -0.192", "H 0.511 0.363 4.279", "H 1.021 1.027 -1.096", "H 1.560 -1.876 -1.805", "H -1.622 -2.737 -0.292", "H -1.532 -1.838 -4.603", "H -0.069 1.556 -2.762", "H -1.979 0.787 0.691", "H 0.914 -1.800 -0.346", "H 3.294 0.955 1.892", "H -0.256 3.096 0.971", "H 0.971 -2.222 1.695", "H 2.758 0.759 3.330", "H -0.750 2.847 2.414", "H -3.531 -0.091 -2.345", "H -1.834 -1.191 0.087", "H 1.890 2.041 -0.199"], "the products' complex": ["O 2.792 1.429 -3.077", "Sc 1.260 1.067 -1.891", "O 0.465 2.311 -0.533", "O 0.210 -0.631 -2.147", "O 2.456 0.172 -0.353", "Sc -0.577 -0.864 2.071", "O -1.014 0.019 3.812", "O -1.195 0.960 0.935", "O 1.370 -0.242 1.848", "O -0.325 -2.709 2.816", "O -2.842 -1.233 1.749", "O -0.496 -1.808 0.036", "O -0.023 2.124 -3.413", "H 2.808 1.993 -3.862", "H 0.063 1.873 -4.347", "H -0.445 -0.721 -2.853", "H 2.015 -0.013 0.595", "H -1.014 -0.477 4.642", "H -0.565 1.516 0.364", "H 3.025 -0.583 -0.562", "H -3.060 -1.949 1.131", "H -2.057 0.971 0.496", "H 0.179 3.218 -0.709", "H -3.344 -1.429 2.556", "H -0.066 -3.461 2.268", "H -0.158 -2.713 -0.016", "H -0.232 -1.348 -0.835", "H 1.747 0.339 2.523", "H -0.977 2.190 -3.244"]}, "run_times": ["search by a learned potential (OrbMol-v2) plus a model of solvation (29 atoms): 641 s on 32 vCPUs (Intel Xeon).", "convergence of saddles, with the descents to their ends, by B3LYP-D4 in C-PCM water, in PySCF, 2 runs (29 atoms): 605 to 943 s each on 16 vCPUs (AMD EPYC).", "relaxation of the lowest candidates by B3LYP-D4 in C-PCM water, in PySCF, 4 runs (29 atoms): 361 to 950 s each on 16 vCPUs (AMD EPYC, Intel Xeon).", "search by a learned potential (OrbMol-v2) plus a model of solvation, 7 runs (12 to 29 atoms): 74 to 953 s each on 16 vCPUs (AMD EPYC, Intel Xeon).", "vibrations by B3LYP-D4 in C-PCM water, in PySCF, 3 runs (29 atoms): 814 to 998 s each on 32 vCPUs (AMD EPYC).", "def2-TZVPD single points in PySCF, in four functionals in SMD water, and in ωB97M-V also in C-PCM and a vacuum, 6 runs (29 atoms): 832 to 1,116 s each on 8 vCPUs (AMD EPYC, Intel Xeon).", "relaxation of the lowest candidates by B3LYP-D4 in C-PCM water, in PySCF, 2 runs (17 atoms): 308 to 338 s each on 8 vCPUs (AMD EPYC).", "vibrations by B3LYP-D4 in C-PCM water, in PySCF, 2 runs (17 atoms): 398 to 406 s each on 16 vCPUs (AMD EPYC).", "def2-TZVPD single points in PySCF, in four functionals in SMD water, and in ωB97M-V also in C-PCM and a vacuum, 5 runs (3 to 17 atoms): 18 to 538 s each on 4 vCPUs (AMD EPYC).", "relaxation of the lowest candidates by B3LYP-D4 in C-PCM water, in PySCF, 3 runs (3 to 12 atoms): 17 to 136 s each on 4 vCPUs (AMD EPYC).", "vibrations by B3LYP-D4 in C-PCM water, in PySCF, 3 runs (3 to 12 atoms): 7 to 235 s each on 4 vCPUs (AMD EPYC, Intel Xeon).", "search by a learned potential (OrbMol-v2) plus a model of solvation, 2 runs (3 to 10 atoms): 10 to 258 s each on 4 vCPUs (AMD EPYC)."]}